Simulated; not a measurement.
{"formula": "Fe8GaGe2", "space_group": "Immm", "property": "Bader charges", "method": {"name": "r²SCAN, with Bader's analysis of the density", "program": "our DFT code", "known_error": "In our tests on over 100 crystals, our DFT code's and VASP's mean charges of an element differed by 0.01 e in the median, and by about 0.3 e at most, in perchlorates, where our DFT code's match a calculation with all the electrons."}, "notes": ["Sites are numbered by element in the order of the structure's list, and are given only where an element's atoms differ by 0.05 e or more.", "A Bader charge is not an oxidation state: in a salt it's usually smaller, and in an alloy it also counts how the atoms share the space.", "Our own script averages the atoms' charges, and gives any maximum of the density on a bond between two like atoms of a non-metal or metalloid to those atoms.", "Electrons between the atoms, as in an electride, count as an atom's unless the density has a maximum there.", "The remaining notes are on the crystal's structure and ground state.", "r²SCAN puts the magnetic metals Cr, Fe and Co too low in energy beside many of their compounds, so one that has been made can seem unstable, most of all where that element is among its competing phases.", "r²SCAN can give a metal moments that are too large, or that the real one lacks, and can choose the wrong order."], "structure": {"cell": {"a": 3.729, "b": 7.104, "c": 10.663}, "sites": [["Fe", "4g", 0, 0.269, 0], ["Fe", "4i", 0, 0, 0.161], ["Fe", "8l", 0, 0.2385, 0.3366], ["Ga", "2b", 0, 0.5, 0.5], ["Ge", "4j", 0.5, 0, 0.3278]], "relaxed_in": "r²SCAN", "starting_structure": "a calculated one from the Alexandria database"}, "values": {"mean_charges_e": {"Fe": 0.13, "Ga": -0.09, "Ge": -0.47}, "charges_of_unlike_sites_e": {"Fe1": 0.12, "Fe2": 0.06, "Fe3": 0.17}, "mean_basin_volumes_Å3": {"Fe": 12.0, "Ga": 13.0, "Ge": 16.1}}, "ground_state": {"method": "r²SCAN", "program": "our DFT code", "energy_above_hull_meV_per_atom": 97, "magnetic_order": "ferromagnetic"}, "run_times": {"this_property": ["Our DFT code, r²SCAN single point with Bader charges (11 atoms, 675 k-points, spin-polarised): 42 s on 16 vCPUs (AMD EPYC)."]}}